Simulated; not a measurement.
{"formula": "CsGdMo2O8", "space_group": "P2/c", "property": "refractive index and optical absorption", "method": {"name": "r²SCAN by independent particles, moved to HSE06's gap, without excitons, local fields, phonons or spin–orbit coupling", "program": "dft", "known_error": "We have no test on magnets, and in our tests on 54 other crystals with direct gaps over 1.2 eV, it missed the refractive index measured below the gap by 3% on average."}, "notes": ["In a magnet one shift for all transitions is crude, and those within an ion's own shell, which colour many such crystals, are missing. r²SCAN misplaces the f levels of Gd, so the transitions from or to them are unreliable.", "The onsets share the error of HSE06's gap. In our tests on 35 oxides of early transition metals to which it gave over 4 eV, HSE06's gap was always wider than the measured one, mostly an edge of absorption, by 1.0 eV on average.", "Coordinates of k are in the reciprocal axes of the conventional cell.", "The remaining notes are on the crystal's structure and ground state.", "In a wide-gap oxide of Ti, V, Nb, Ta, Mo or W, the gap in r²SCAN is typically 0 to 15% below the measured edge of absorption, by our tests.", "r²SCAN can choose the wrong magnetic order, or give one to a crystal that really has none."], "caution": "The crystal's structure or ground state is in some doubt; see the notes after the results.", "values": {"refractive_index_at_long_wavelengths": 1.97, "electronic_permittivity": 3.87, "refractive_index_at_589_nm": 2.01, "refractive_index_at_589_nm_by_polarisation": {"at 10° from c": 1.99, "at 13° from a": 2.02, "along b": 2.02}, "birefringence_at_long_wavelengths": 0.027, "birefringence_at_589_nm": 0.029, "abbe_number": 30, "onset_of_direct_absorption_at_1_per_μm_eV": 5.3, "onset_above_band_gap_eV": 0.24, "onset_of_direct_absorption_at_10_per_μm_eV": 5.47, "direct_absorption_at_589_nm_per_μm": 0, "efficiency_of_an_ideal_solar_cell_0.5_μm_thick_by_direct_absorption_percent": 0.0}, "structure": {"cell": {"a": 9.663, "b": 5.067, "c": 8.094, "beta": 92.84}, "sites": [["Cs", "2e", 0, 0.0563, 0.25], ["Gd", "2f", 0.5, 0.9986, 0.25], ["Mo", "4g", 0.3044, 0.4792, 0.4881], ["O", "4g", 0.1409, 0.3851, 0.9762], ["O", "4g", 0.3134, 0.2656, 0.6625], ["O", "4g", 0.3138, 0.2624, 0.3162], ["O", "4g", 0.4324, 0.2528, 0.9961]], "relaxed_in": "r²SCAN", "starting_structure": "a calculated one from the Materials Project"}, "ground_state": {"method": "r²SCAN", "program": "dft", "energy_above_hull_meV_per_atom": 0, "magnetic_order": "antiferromagnetic", "kind_of_order_is_decided_in_this_method": false}, "notes_on_the_results": {"notes": ["Every transition is moved up by 1.06 eV, which makes the least direct gap 5.05 eV, as in HSE06. That is also its band gap.", "The transition across r²SCAN's least direct gap, at the zone-boundary point k = (0.5, 0, 0), is forbidden or nearly so: its Kane energy 2|p|²/m is under 0.01 eV. The first transition at that point whose mean Kane energy is 1 eV or more lies 0.54 eV higher.", "Some polarisation reaches 1 per μm at 5.23 eV, and at 5.37 eV all of them do, a spread of 0.14 eV. The first polarisation lies along b and the last along a, 90° apart.", "Up to 12 eV, the mean ε₂, smoothed, has peaks of 6.6 at 6.0 eV and 5.7 at 8.9 eV.", "The remaining notes are on the crystal's structure and ground state.", "Learned potentials relaxed some other structures of this formula and put them higher, and DFT didn't calculate them, so one may still be lower.", "The magnetic order is undecided, since the lowest states are too close to rank with confidence."]}, "run_times": {"this_property": ["HSE06 single point with band energies (24 atoms, 18 k-points, bands at 8 k-points, spin-polarised): 2.0 min on 16 vCPUs (AMD EPYC).", "r²SCAN single point with independent-particle optics, 2 runs (24 atoms, 96 k-points, spin-polarised): 3.1 min (1 k-point for the optics, 89 empty bands) and 28 min (125 empty bands) on 16 vCPUs (AMD EPYC).", "Together these used 8.9 vCPU-hours."]}}